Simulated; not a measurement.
{"material": "Ru₂B₃ on In₂AsP(001)", "family": "metallic compounds on III–V and II–VI semiconductors", "design": {"semiconductor": "In2AsP", "face": "(001)", "contact": "Ru2B3"}, "name": "Ru₂B₃ on In₂AsP(001)", "semiconductor": "In2AsP", "semiconductor_face": "(001)", "contact": "Ru2B3", "contact_structure": "relaxed from COD 1510952", "contact_space_group": "P6_3/mmc", "spin": "none, so any magnetic order is left out", "terminating_element": null, "segregated_element": null, "method": "Periodic cells of alternating semiconductor and contact, each with two interfaces and its own orientation of the contact, which takes the strain. The learned potential PET-MAD chose each cell's endings and arrangement. Our DFT code then relaxed all but the semiconductor's middle in r²SCAN (PAW, 480 eV). A barrier joins r²SCAN's Fermi level to the bulk's HSE06 band edges through the electrostatic potential in that middle, with spin–orbit coupling in the valence edge. It and the interface energy are means of the cell's two interfaces. The interface energy is against the bulk semiconductor and the strained contact, whose strain energy is the learned potential's, at the chemical potentials given, which are in the middle of any range that is left free, and against the pure element for any added atoms. That with no reservoir has each cell at the potentials that favour it least, of those that the two crystals allow with the difference between the two mixed elements held as given. A relaxation has settled once its forces are under 0.12 eV/Å and the next step promises under 0.03 eV, or once they are under 0.35 eV/Å and two steps have gained under 0.03 eV.", "check_against_measurements": {"summary": "This method failed its comparison with measurements on such contacts. Against 47 published barriers of cleanly laid contacts on III–V crystals, nearly all pure metals and two on an antimony-covered face, it was 0.30 eV off (root mean square), and 0.19 eV too low on average. The difference between two contacts on one crystal was 0.22 eV off, which is worse than the 0.17 eV of predicting none, though the difference between two semiconductors under one metal did beat that. These compounds, the ordered alloys and interface energies are unchecked. So these values are this method's, and aren't known to be a real contact's.", "properties": {}}, "notes": ["arsenic's chemical potential is against its layers as r²SCAN relaxed them, which lie much further apart than in grey arsenic", "every interface is clean and at 0 K; the search lets the outer 3 to 4 Å of each crystal mix, which for a reactive metal can take up most or all of the contact, as that may be only 11 Å thick", "the search is short and can miss the lowest arrangement, and the barriers have no image lowering or band bending", "the k-mesh is shifted to leave out the zone's centre, so states at a band's very edge aren't sampled; a negative barrier means that the Fermi level lies in the band, and its size is rough", "VASP supplied the band edges' small steps from the k-mesh to the true extrema, and the spin–orbit shift", "the two mixed elements' chemical potentials differ as the energies of formation of InAs and InP do, or as nearly as the contact allows", "In₂AsP is an ordered crystal, which stands for the alloy with equal parts"], "caution": "Some of these results are doubtful; see the notes after them.", "electron_barrier_eV": 0.11, "hole_barrier_eV": 0.65, "hse06_band_gap_eV": 0.75, "interface_energy_J_per_m2": 1.22, "interface_energy_with_no_reservoir_J_per_m2": 1.71, "values_are": "means over the cells", "cells_without_a_result": 0, "barrier_standard_error_eV": 0.16, "barrier_standard_error_is": "from these cells' scatter", "chemical_potentials_against_the_elements_eV": {"In": -0.37, "As": -0.39, "P": -0.37, "Ru": -0.45, "B": -0.3}, "cells": [{"contact_face": "(0001)", "contact_strains_percent": [1.1, -2.7], "area_angstrom2": 108.3, "formula": "As31B120In58P29Ru90", "electron_barrier_eV": 0.27, "hole_barrier_eV": 0.48, "interface_energy_J_per_m2": 1.19, "rough_electron_barriers_at_the_semiconductors_upper_and_lower_faces_from_the_field_in_its_middle_eV": [0.15, 0.38], "k_mesh": [4, 2, 1], "largest_force_eV_per_angstrom": 0.117, "relaxation_settled": true, "thickest_mixed_layer_angstrom": 0.0, "contact_atoms": 210, "contact_atoms_over_3.6_angstrom_from_the_semiconductors": 170, "structure_from_the_learned_potential": {"lattice_angstrom": [[0.0, 8.496, 0.0], [-12.742, -4.248, 0.0], [-4.192, -4.666, 47.76]], "species": ["B", "B", "B", "B", "B", "B", "B", "B", "B", "B", "B", "B", "B", "B", "B", "B", "B", "B", "B", "B", "B", "B", "B", "B", "B", "B", "B", "B", "B", "B", "Ru", "Ru", "Ru", "Ru", "Ru", "Ru", "Ru", "Ru", "Ru", "Ru", "Ru", "Ru", "Ru", "Ru", "Ru", "P", "P", "P", "P", "P", "In", "In", "In", "In", "In", "In", "As", "As", "As", "As", "As", "As", "In", "In", "In", "In", "In", "In", "P", "P", "P", "P", "P", "P", "In", "In", "In", "In", "In", "In", "As", "As", "As", "As", "As", "As", "In", "In", "In", "In", "In", "In", "P", "P", "P", "P", "P", "P", "In", "In", "In", "In", "In", "In", "As", "As", "As", "As", "As", "As", "In", "In", "In", "In", "In", "In", "P", "P", "P", "P", "P", "P", "In", "In", "In", "In", "In", "In", "As", "As", "As", "As", "As", "As", "In", "In", "In", "In", "In", "In", "P", "P", "P", "P", "P", "P", "In", "In", "In", "In", "In", "In", "In", "In", "In", "In", "As", "As", "As", "As", "As", "As", "As", "Ru", "Ru", "Ru", "Ru", "Ru", "Ru", "Ru", "Ru", "Ru", "Ru", "Ru", "Ru", "Ru", "Ru", "Ru", "B", "B", "B", "B", "B", "B", "B", "B", "B", "B", "B", "B", "B", "B", "B", "B", "B", "B", "B", "B", "B", "B", "B", "B", "B", "B", "B", "B", "B", "B", "Ru", "Ru", "Ru", "Ru", "Ru", "Ru", "Ru", "Ru", "Ru", "Ru", "Ru", "Ru", "Ru", "Ru", "Ru", "B", "B", "B", "B", "B", "B", "B", "B", "B", "B", "B", "B", "B", "B", "B", "Ru", "Ru", "Ru", "Ru", "Ru", "Ru", "Ru", "Ru", "Ru", "Ru", "Ru", "Ru", "Ru", "Ru", "Ru", "B", "B", "B", "B", "B", "B", "B", "B", "B", "B", "B", "B", "B", "B", "B", "B", "B", "B", "B", "B", "B", "B", "B", "B", "B", "B", "B", "B", "B", "B", "Ru", "Ru", "Ru", "Ru", "Ru", "Ru", "Ru", "Ru", "Ru", "Ru", "Ru", "Ru", "Ru", "Ru", "Ru", "B", "B", "B", "B", "B", "B", "B", "B", "B", "B", "B", "B", "B", "B", "B", "Ru", "Ru", "Ru", "Ru", "Ru", "Ru", "Ru", "Ru", "Ru", "Ru", "Ru", "Ru", "Ru", "Ru", "Ru"], "cartesian_positions_angstrom": [[-1.112, 2.13, -17.109], [-1.118, 7.804, -17.091], [-1.118, 4.952, -17.092], [-6.21, -0.687, -17.082], [-6.21, 4.948, -17.083], [-8.764, 3.566, -17.08], [-3.663, 3.562, -17.095], [-3.663, 0.7, -17.096], [-8.764, 0.694, -17.079], [-11.262, 2.13, -17.086], [-3.627, 6.378, -17.084], [-6.18, 2.13, -17.082], [-11.288, -0.692, -17.069], [-11.287, -3.542, -17.068], [-8.752, -2.118, -17.043], [-0.226, 6.378, -16.323], [-7.876, 2.13, -16.315], [-2.786, 2.131, -16.33], [-5.324, 6.379, -16.303], [-0.246, 3.558, -16.299], [-0.247, 0.702, -16.299], [-5.326, 0.727, -16.276], [-5.327, 3.532, -16.276], [-7.87, -0.708, -16.256], [-7.87, 4.967, -16.256], [-2.776, -0.699, -16.271], [-2.776, 4.96, -16.271], [-10.412, -2.116, -16.246], [-10.424, 0.711, -16.25], [-10.425, 3.549, -16.25], [-1.071, 7.751, -14.973], [-11.356, 2.13, -14.971], [-1.069, 5.004, -14.974], [-6.159, 4.983, -14.965], [-6.16, -0.723, -14.963], [-11.358, -0.757, -14.957], [-11.358, -3.478, -14.956], [-3.675, 6.378, -14.963], [-8.714, 3.526, -14.949], [-8.712, 0.733, -14.949], [-6.26, 2.129, -14.956], [-1.079, 2.127, -14.951], [-3.632, 0.74, -14.954], [-3.635, 3.522, -14.952], [-8.737, -2.118, -14.917], [-2.794, 2.128, -13.218], [-5.311, 6.375, -13.196], [-7.858, 2.129, -13.181], [-0.101, 6.37, -13.154], [-12.306, -2.109, -13.138], [-8.555, -0.488, -12.416], [-8.564, 4.748, -12.414], [-4.347, 0.146, -12.182], [-4.362, 4.102, -12.186], [-12.73, 4.249, -11.695], [-12.737, 0.013, -11.676], [-6.497, 4.243, -10.604], [-6.49, 0.01, -10.606], [-10.44, 4.263, -10.478], [-10.436, -0.008, -10.478], [-2.266, -0.012, -10.442], [-2.282, 4.271, -10.44], [-10.607, -2.121, -8.934], [-10.576, 2.127, -8.954], [-6.349, -2.122, -9.023], [-6.408, 2.126, -9.011], [-2.137, 6.378, -8.904], [-2.144, 2.13, -8.93], [-8.495, -2.124, -7.501], [-8.495, 2.124, -7.501], [-4.247, 6.372, -7.501], [-4.247, 2.124, -7.501], [0.0, 6.372, -7.501], [0.0, 2.124, -7.501], [-8.495, 0.0, -6.048], [-8.495, 4.248, -6.048], [-4.247, 0.0, -6.048], [-4.247, 4.248, -6.048], [0.0, 0.0, -6.048], [0.0, 4.248, -6.048], [-10.618, 0.0, -4.501], [-10.618, 4.248, -4.501], [-6.371, 0.0, -4.501], [-6.371, 4.248, -4.501], [-2.124, 0.0, -4.501], [-2.124, 4.248, -4.501], [-10.618, -2.124, -2.952], [-10.618, 2.124, -2.952], [-6.371, -2.124, -2.952], [-6.371, 2.124, -2.952], [-2.124, 6.372, -2.952], [-2.124, 2.124, -2.952], [-8.495, -2.124, -1.5], [-8.495, 2.124, -1.5], [-4.247, 6.372, -1.5], [-4.247, 2.124, -1.5], [0.0, 6.372, -1.5], [0.0, 2.124, -1.5], [-8.495, 0.0, -0.047], [-8.495, 4.248, -0.047], [-4.247, 0.0, -0.047], [-4.247, 4.248, -0.047], [0.0, 0.0, -0.047], [0.0, 4.248, -0.047], [-10.618, 0.0, 1.5], [-10.618, 4.248, 1.5], [-6.371, 0.0, 1.5], [-6.371, 4.248, 1.5], [-2.124, 0.0, 1.5], [-2.124, 4.248, 1.5], [-10.618, -2.124, 3.048], [-10.618, 2.124, 3.048], [-6.371, -2.124, 3.048], [-6.371, 2.124, 3.048], [-2.124, 6.372, 3.048], [-2.124, 2.124, 3.048], [-8.495, -2.124, 4.501], [-8.495, 2.124, 4.501], [-4.247, 6.372, 4.501], [-4.247, 2.124, 4.501], [0.0, 6.372, 4.501], [0.0, 2.124, 4.501], [-8.495, 0.0, 5.954], [-8.495, 4.248, 5.954], [-4.247, 0.0, 5.954], [-4.247, 4.248, 5.954], [0.0, 0.0, 5.954], [0.0, 4.248, 5.954], [-10.618, 0.0, 7.501], [-10.618, 4.248, 7.501], [-6.371, 0.0, 7.501], [-6.371, 4.248, 7.501], [-2.124, 0.0, 7.501], [-2.124, 4.248, 7.501], [-10.619, -2.139, 9.035], [-10.59, 2.143, 9.019], [-6.401, -2.128, 9.07], [-6.355, 2.134, 9.104], [-2.128, 6.36, 9.022], [-2.134, 2.134, 9.023], [-12.725, 2.082, 10.432], [-0.023, 2.076, 10.469], [-4.244, 6.298, 10.479], [-4.186, 2.133, 10.551], [-8.527, -2.071, 10.574], [-8.515, 2.194, 10.584], [-9.372, 0.07, 11.828], [-3.937, -0.071, 11.885], [-12.32, -0.042, 11.884], [-0.174, -0.069, 11.873], [-9.04, 4.32, 11.958], [-3.806, 4.261, 12.066], [-1.606, 4.447, 14.053], [-1.97, 7.494, 14.08], [-11.127, 4.518, 14.151], [-5.628, 0.235, 14.15], [-11.342, -1.221, 14.44], [-11.277, 1.743, 14.453], [-5.278, 3.075, 14.463], [-5.132, 5.955, 14.463], [-8.596, 0.271, 14.469], [-7.952, 4.527, 14.506], [-2.636, 1.752, 14.509], [-9.548, 1.664, 16.419], [-6.966, 5.931, 16.418], [-9.536, -1.096, 16.419], [-4.463, 4.533, 16.438], [-6.978, 3.135, 16.437], [-12.026, 0.287, 16.441], [-4.409, 1.728, 16.462], [-1.873, 5.96, 16.47], [-4.442, -1.158, 16.469], [-12.022, 3.079, 16.479], [-7.067, 0.29, 16.473], [-9.469, 4.532, 16.478], [-12.018, -2.509, 16.491], [-1.884, 3.118, 16.495], [-1.901, 0.334, 16.5], [-5.308, 0.287, 17.781], [-2.759, 4.55, 17.787], [-0.203, 0.286, 17.796], [-7.844, -1.151, 17.78], [-2.753, 7.379, 17.796], [-0.216, 5.956, 17.794], [-7.85, 1.724, 17.792], [-10.382, 3.128, 17.801], [-10.379, -2.555, 17.805], [-10.385, 0.285, 17.796], [-0.211, 3.118, 17.813], [-5.298, 5.957, 17.803], [-5.304, 3.125, 17.815], [-7.826, 4.542, 17.816], [-2.751, 1.714, 17.852], [-1.881, 5.961, 18.592], [-9.518, -1.14, 18.583], [-9.519, 1.715, 18.586], [-6.967, 5.963, 18.586], [-4.417, -1.11, 18.6], [-4.412, 4.541, 18.6], [-12.077, 3.128, 18.606], [-12.082, 0.292, 18.599], [-6.973, 3.113, 18.598], [-6.972, 0.289, 18.602], [-4.434, 1.696, 18.613], [-12.074, -2.554, 18.617], [-1.864, 0.282, 18.62], [-9.523, 4.535, 18.613], [-1.872, 3.143, 18.625], [-7.832, -1.128, 20.001], [-7.834, 1.707, 20.006], [-10.38, 0.289, 19.99], [-0.186, 3.124, 20.02], [-2.737, 1.709, 20.022], [-5.286, 0.291, 20.013], [-7.827, 4.539, 20.006], [-10.382, 3.12, 20.013], [-0.191, 5.955, 20.01], [-2.737, 4.546, 20.017], [-5.284, 3.123, 20.009], [-10.38, -2.543, 20.015], [-0.186, 0.288, 20.028], [-2.735, 7.372, 20.018], [-5.282, 5.958, 20.003], [-9.528, -1.12, 21.416], [-9.53, 1.705, 21.416], [-12.072, 0.295, 21.42], [-1.882, 3.129, 21.428], [-4.432, 1.71, 21.424], [-6.982, 0.292, 21.418], [-9.528, 4.54, 21.421], [-12.076, 3.122, 21.426], [-1.881, 5.96, 21.426], [-4.43, 4.544, 21.422], [-6.979, 3.124, 21.42], [-12.075, -2.539, 21.429], [-1.883, 0.293, 21.429], [-4.43, -1.122, 21.422], [-6.978, 5.959, 21.418], [-7.835, -1.122, 22.838], [-7.836, 1.709, 22.84], [-10.383, 0.293, 22.839], [-0.188, 3.126, 22.848], [-2.737, 1.71, 22.849], [-5.287, 0.294, 22.842], [-7.835, 4.541, 22.84], [-10.384, 3.124, 22.844], [-0.188, 5.957, 22.846], [-2.736, 4.543, 22.847], [-5.286, 3.126, 22.842], [-10.383, -2.538, 22.844], [-0.189, 0.293, 22.851], [-2.737, 7.374, 22.848], [-5.286, 5.958, 22.84], [-9.526, -1.122, 24.245], [-9.525, 1.71, 24.246], [-12.073, 0.294, 24.25], [-1.879, 3.127, 24.251], [-4.428, 1.711, 24.247], [-6.977, 0.294, 24.244], [-9.526, 4.542, 24.246], [-12.073, 3.126, 24.252], [-1.879, 5.959, 24.253], [-4.428, 4.543, 24.247], [-6.977, 3.126, 24.244], [-12.073, -2.538, 24.252], [-1.879, 0.295, 24.252], [-4.428, -1.121, 24.247], [-6.977, 5.958, 24.243], [-7.85, -1.122, 25.025], [-7.85, 1.71, 25.026], [-10.398, 0.294, 25.028], [-0.203, 3.126, 25.034], [-2.752, 1.711, 25.033], [-5.301, 0.294, 25.028], [-7.85, 4.542, 25.026], [-10.398, 3.125, 25.03], [-0.204, 5.958, 25.034], [-2.752, 4.543, 25.033], [-5.301, 3.126, 25.028], [-10.398, -2.538, 25.03], [-0.203, 0.294, 25.036], [-2.752, 7.374, 25.034], [-5.302, 5.958, 25.027], [-9.541, -1.122, 26.43], [-9.541, 1.709, 26.434], [-12.088, 0.294, 26.438], [-1.894, 3.127, 26.436], [-4.442, 1.71, 26.431], [-6.992, 0.294, 26.428], [-9.541, 4.541, 26.431], [-12.088, 3.125, 26.439], [-1.894, 5.958, 26.441], [-4.442, 4.542, 26.431], [-6.992, 3.125, 26.428], [-12.089, -2.538, 26.437], [-1.894, 0.293, 26.436], [-4.442, -1.122, 26.432], [-6.993, 5.958, 26.428], [-7.846, -1.117, 27.846], [-7.844, 1.712, 27.851], [-10.393, 0.299, 27.856], [-0.194, 3.13, 27.861], [-2.742, 1.713, 27.856], [-5.291, 0.297, 27.851], [-7.846, 4.542, 27.846], [-10.393, 3.125, 27.857], [-0.198, 5.96, 27.864], [-2.741, 4.548, 27.86], [-5.29, 3.128, 27.851], [-10.394, -2.536, 27.853], [-0.194, 0.295, 27.862], [-2.741, 7.373, 27.86], [-5.293, 5.96, 27.85], [-9.54, -1.12, 29.261], [-9.537, 1.711, 29.279], [-12.088, 0.299, 29.279], [-1.888, 3.13, 29.267], [-4.437, 1.711, 29.27], [-6.989, 0.295, 29.258], [-9.54, 4.541, 29.261], [-12.088, 3.122, 29.28], [-1.887, 5.959, 29.291], [-4.437, 4.542, 29.266], [-6.988, 3.126, 29.258], [-12.086, -2.537, 29.278], [-1.888, 0.292, 29.266], [-4.437, -1.121, 29.266], [-6.998, 5.959, 29.254]]}, "structure_relaxed_in_r2scan": {"lattice_angstrom": [[0.0, 8.496, 0.0], [-12.742, -4.248, 0.0], [-4.193, -4.672, 47.737]], "species": ["B", "B", "B", "B", "B", "B", "B", "B", "B", "B", "B", "B", "B", "B", "B", "B", "B", "B", "B", "B", "B", "B", "B", "B", "B", "B", "B", "B", "B", "B", "Ru", "Ru", "Ru", "Ru", "Ru", "Ru", "Ru", "Ru", "Ru", "Ru", "Ru", "Ru", "Ru", "Ru", "Ru", "P", "P", "P", "P", "P", "In", "In", "In", "In", "In", "In", "As", "As", "As", "As", "As", "As", "In", "In", "In", "In", "In", "In", "P", "P", "P", "P", "P", "P", "In", "In", "In", "In", "In", "In", "As", "As", "As", "As", "As", "As", "In", "In", "In", "In", "In", "In", "P", "P", "P", "P", "P", "P", "In", "In", "In", "In", "In", "In", "As", "As", "As", "As", "As", "As", "In", "In", "In", "In", "In", "In", "P", "P", "P", "P", "P", "P", "In", "In", "In", "In", "In", "In", "As", "As", "As", "As", "As", "As", "In", "In", "In", "In", "In", "In", "P", "P", "P", "P", "P", "P", "In", "In", "In", "In", "In", "In", "In", "In", "In", "In", "As", "As", "As", "As", "As", "As", "As", "Ru", "Ru", "Ru", "Ru", "Ru", "Ru", "Ru", "Ru", "Ru", "Ru", "Ru", "Ru", "Ru", "Ru", "Ru", "B", "B", "B", "B", "B", "B", "B", "B", "B", "B", "B", "B", "B", "B", "B", "B", "B", "B", "B", "B", "B", "B", "B", "B", "B", "B", "B", "B", "B", "B", "Ru", "Ru", "Ru", "Ru", "Ru", "Ru", "Ru", "Ru", "Ru", "Ru", "Ru", "Ru", "Ru", "Ru", "Ru", "B", "B", "B", "B", "B", "B", "B", "B", "B", "B", "B", "B", "B", "B", "B", "Ru", "Ru", "Ru", "Ru", "Ru", "Ru", "Ru", "Ru", "Ru", "Ru", "Ru", "Ru", "Ru", "Ru", "Ru", "B", "B", "B", "B", "B", "B", "B", "B", "B", "B", "B", "B", "B", "B", "B", "B", "B", "B", "B", "B", "B", "B", "B", "B", "B", "B", "B", "B", "B", "B", "Ru", "Ru", "Ru", "Ru", "Ru", "Ru", "Ru", "Ru", "Ru", "Ru", "Ru", "Ru", "Ru", "Ru", "Ru", "B", "B", "B", "B", "B", "B", "B", "B", "B", "B", "B", "B", "B", "B", "B", "Ru", "Ru", "Ru", "Ru", "Ru", "Ru", "Ru", "Ru", "Ru", "Ru", "Ru", "Ru", "Ru", "Ru", "Ru"], "cartesian_positions_angstrom": [[-1.118, 2.133, -17.094], [-1.127, 7.805, -17.082], [-1.127, 4.955, -17.082], [-6.218, -0.681, -17.082], [-6.219, 4.946, -17.082], [-8.772, 3.562, -17.068], [-3.668, 3.562, -17.075], [-3.667, 0.703, -17.073], [-8.772, 0.703, -17.065], [-11.263, 2.133, -17.088], [-3.636, 6.38, -17.073], [-6.196, 2.132, -17.076], [-11.296, -0.686, -17.07], [-11.297, -3.544, -17.07], [-8.746, -2.115, -17.034], [-0.218, 6.38, -16.335], [-7.884, 2.133, -16.314], [-2.798, 2.133, -16.321], [-5.323, 6.38, -16.317], [-0.249, 3.572, -16.297], [-0.251, 0.693, -16.298], [-5.329, 0.725, -16.288], [-5.331, 3.539, -16.29], [-7.875, -0.702, -16.253], [-7.878, 4.968, -16.256], [-2.781, -0.698, -16.271], [-2.782, 4.964, -16.27], [-10.406, -2.116, -16.253], [-10.432, 0.718, -16.274], [-10.432, 3.548, -16.276], [-1.076, 7.725, -14.962], [-11.367, 2.135, -14.975], [-1.076, 5.032, -14.962], [-6.168, 4.992, -14.955], [-6.162, -0.732, -14.954], [-11.356, -0.754, -14.955], [-11.359, -3.479, -14.953], [-3.708, 6.378, -14.946], [-8.734, 3.518, -14.928], [-8.732, 0.745, -14.926], [-6.269, 2.132, -14.947], [-1.078, 2.133, -14.93], [-3.648, 0.74, -14.928], [-3.653, 3.526, -14.931], [-8.741, -2.116, -14.894], [-2.739, 2.133, -13.211], [-5.406, 6.376, -13.19], [-7.83, 2.128, -13.176], [-0.114, 6.371, -13.145], [-12.241, -2.112, -13.147], [-8.563, -0.505, -12.425], [-8.568, 4.762, -12.428], [-4.318, 0.09, -12.232], [-4.312, 4.172, -12.229], [-12.718, 4.247, -11.688], [-12.72, 0.014, -11.671], [-6.473, 4.243, -10.642], [-6.471, 0.01, -10.64], [-10.426, 4.255, -10.484], [-10.422, -0.002, -10.481], [-2.271, -0.005, -10.468], [-2.274, 4.261, -10.459], [-10.608, -2.122, -8.937], [-10.576, 2.127, -8.947], [-6.349, -2.123, -9.035], [-6.405, 2.128, -9.024], [-2.138, 6.378, -8.918], [-2.145, 2.125, -8.934], [-8.495, -2.124, -7.501], [-8.495, 2.124, -7.501], [-4.247, 6.372, -7.501], [-4.247, 2.124, -7.501], [0.0, 6.372, -7.501], [0.0, 2.124, -7.501], [-8.495, 0.0, -6.048], [-8.495, 4.248, -6.048], [-4.247, 0.0, -6.048], [-4.247, 4.248, -6.048], [0.0, 0.0, -6.048], [0.0, 4.248, -6.048], [-10.618, 0.0, -4.501], [-10.618, 4.248, -4.501], [-6.371, 0.0, -4.501], [-6.371, 4.248, -4.501], [-2.124, 0.0, -4.501], [-2.124, 4.248, -4.501], [-10.618, -2.124, -2.952], [-10.618, 2.124, -2.952], [-6.371, -2.124, -2.952], [-6.371, 2.124, -2.952], [-2.124, 6.372, -2.952], [-2.124, 2.124, -2.952], [-8.495, -2.124, -1.5], [-8.495, 2.124, -1.5], [-4.247, 6.372, -1.5], [-4.247, 2.124, -1.5], [0.0, 6.372, -1.5], [0.0, 2.124, -1.5], [-8.495, 0.0, -0.047], [-8.495, 4.248, -0.047], [-4.247, 0.0, -0.047], [-4.247, 4.248, -0.047], [0.0, 0.0, -0.047], [0.0, 4.248, -0.047], [-10.618, 0.0, 1.5], [-10.618, 4.248, 1.5], [-6.371, 0.0, 1.5], [-6.371, 4.248, 1.5], [-2.124, 0.0, 1.5], [-2.124, 4.248, 1.5], [-10.618, -2.124, 3.048], [-10.618, 2.124, 3.048], [-6.371, -2.124, 3.048], [-6.371, 2.124, 3.048], [-2.124, 6.372, 3.048], [-2.124, 2.124, 3.048], [-8.495, -2.124, 4.501], [-8.495, 2.124, 4.501], [-4.247, 6.372, 4.501], [-4.247, 2.124, 4.501], [0.0, 6.372, 4.501], [0.0, 2.124, 4.501], [-8.495, 0.0, 5.954], [-8.495, 4.248, 5.954], [-4.247, 0.0, 5.954], [-4.247, 4.248, 5.954], [0.0, 0.0, 5.954], [0.0, 4.248, 5.954], [-10.618, 0.0, 7.501], [-10.618, 4.248, 7.501], [-6.371, 0.0, 7.501], [-6.371, 4.248, 7.501], [-2.124, 0.0, 7.501], [-2.124, 4.248, 7.501], [-10.606, -2.141, 9.048], [-10.584, 2.144, 9.029], [-6.39, -2.129, 9.076], [-6.359, 2.134, 9.095], [-2.138, 6.362, 9.022], [-2.135, 2.135, 9.022], [-12.734, 2.083, 10.421], [-0.024, 2.099, 10.467], [-4.239, 6.31, 10.494], [-4.201, 2.145, 10.533], [-8.515, -2.069, 10.589], [-8.506, 2.204, 10.591], [-9.354, 0.081, 11.82], [-3.987, -0.039, 11.883], [-12.253, -0.026, 11.894], [-0.185, -0.054, 11.831], [-8.998, 4.324, 11.995], [-3.777, 4.24, 12.049], [-1.645, 4.473, 14.023], [-1.876, 7.501, 14.068], [-11.199, 4.511, 14.151], [-5.603, 0.237, 14.15], [-11.441, -1.207, 14.52], [-11.316, 1.74, 14.528], [-5.27, 3.112, 14.529], [-5.108, 5.969, 14.507], [-8.579, 0.24, 14.521], [-7.997, 4.529, 14.567], [-2.602, 1.73, 14.543], [-9.556, 1.658, 16.442], [-6.965, 5.95, 16.431], [-9.544, -1.102, 16.452], [-4.417, 4.548, 16.453], [-6.976, 3.122, 16.442], [-12.038, 0.283, 16.464], [-4.416, 1.716, 16.436], [-1.86, 5.963, 16.466], [-4.436, -1.165, 16.481], [-12.044, 3.08, 16.498], [-7.064, 0.289, 16.481], [-9.484, 4.528, 16.498], [-12.05, -2.522, 16.509], [-1.861, 3.116, 16.493], [-1.88, 0.336, 16.501], [-5.308, 0.283, 17.811], [-2.737, 4.547, 17.81], [-0.202, 0.282, 17.85], [-7.851, -1.146, 17.814], [-2.747, 7.38, 17.819], [-0.226, 5.959, 17.83], [-7.85, 1.719, 17.821], [-10.395, 3.131, 17.831], [-10.397, -2.563, 17.833], [-10.396, 0.282, 17.82], [-0.214, 3.109, 17.851], [-5.302, 5.953, 17.828], [-5.295, 3.128, 17.825], [-7.834, 4.54, 17.828], [-2.752, 1.715, 17.854], [-1.884, 5.964, 18.601], [-9.526, -1.147, 18.605], [-9.522, 1.714, 18.604], [-6.969, 5.958, 18.584], [-4.409, -1.11, 18.611], [-4.402, 4.536, 18.599], [-12.081, 3.131, 18.629], [-12.084, 0.288, 18.62], [-6.967, 3.115, 18.592], [-6.965, 0.29, 18.617], [-4.43, 1.695, 18.597], [-12.078, -2.559, 18.638], [-1.865, 0.284, 18.628], [-9.525, 4.534, 18.626], [-1.872, 3.136, 18.624], [-7.84, -1.129, 20.009], [-7.837, 1.707, 20.014], [-10.388, 0.288, 20.005], [-0.195, 3.121, 20.036], [-2.747, 1.71, 20.028], [-5.289, 0.291, 20.022], [-7.828, 4.538, 20.012], [-10.39, 3.118, 20.024], [-0.201, 5.955, 20.025], [-2.74, 4.544, 20.025], [-5.284, 3.127, 20.014], [-10.387, -2.544, 20.03], [-0.197, 0.288, 20.052], [-2.743, 7.373, 20.031], [-5.287, 5.953, 20.01], [-9.522, -1.126, 21.425], [-9.521, 1.703, 21.425], [-12.068, 0.29, 21.435], [-1.878, 3.122, 21.437], [-4.427, 1.709, 21.428], [-6.974, 0.288, 21.424], [-9.516, 4.534, 21.425], [-12.071, 3.12, 21.443], [-1.879, 5.956, 21.44], [-4.425, 4.54, 21.427], [-6.968, 3.12, 21.419], [-12.069, -2.545, 21.446], [-1.88, 0.291, 21.441], [-4.427, -1.128, 21.43], [-6.97, 5.954, 21.419], [-7.839, -1.125, 22.836], [-7.838, 1.707, 22.838], [-10.386, 0.292, 22.837], [-0.194, 3.124, 22.849], [-2.744, 1.709, 22.846], [-5.291, 0.293, 22.843], [-7.836, 4.538, 22.838], [-10.385, 3.122, 22.844], [-0.194, 5.955, 22.847], [-2.744, 4.541, 22.846], [-5.29, 3.125, 22.842], [-10.384, -2.542, 22.844], [-0.195, 0.291, 22.855], [-2.745, 7.372, 22.849], [-5.294, 5.955, 22.841], [-9.523, -1.125, 24.242], [-9.521, 1.707, 24.246], [-12.07, 0.291, 24.249], [-1.877, 3.124, 24.248], [-4.426, 1.708, 24.248], [-6.974, 0.291, 24.242], [-9.521, 4.538, 24.244], [-12.07, 3.123, 24.252], [-1.878, 5.956, 24.253], [-4.426, 4.54, 24.248], [-6.973, 3.123, 24.243], [-12.069, -2.541, 24.251], [-1.878, 0.292, 24.251], [-4.428, -1.125, 24.248], [-6.976, 5.955, 24.243], [-7.85, -1.124, 25.022], [-7.848, 1.708, 25.024], [-10.397, 0.292, 25.022], [-0.203, 3.124, 25.028], [-2.752, 1.709, 25.028], [-5.301, 0.293, 25.027], [-7.849, 4.54, 25.023], [-10.396, 3.124, 25.026], [-0.204, 5.956, 25.028], [-2.753, 4.54, 25.029], [-5.3, 3.125, 25.027], [-10.396, -2.54, 25.025], [-0.204, 0.292, 25.032], [-2.754, 7.372, 25.03], [-5.302, 5.956, 25.026], [-9.534, -1.124, 26.424], [-9.532, 1.707, 26.43], [-12.08, 0.292, 26.432], [-1.884, 3.125, 26.427], [-4.434, 1.708, 26.429], [-6.984, 0.291, 26.425], [-9.533, 4.54, 26.426], [-12.08, 3.123, 26.434], [-1.885, 5.956, 26.436], [-4.436, 4.54, 26.43], [-6.983, 3.124, 26.425], [-12.079, -2.54, 26.432], [-1.885, 0.291, 26.429], [-4.437, -1.124, 26.43], [-6.986, 5.956, 26.425], [-7.853, -1.12, 27.834], [-7.85, 1.71, 27.835], [-10.402, 0.293, 27.837], [-0.203, 3.128, 27.839], [-2.75, 1.711, 27.834], [-5.302, 0.294, 27.84], [-7.853, 4.54, 27.834], [-10.402, 3.127, 27.838], [-0.205, 5.958, 27.844], [-2.751, 4.544, 27.839], [-5.302, 3.126, 27.838], [-10.4, -2.538, 27.842], [-0.203, 0.293, 27.84], [-2.751, 7.373, 27.838], [-5.306, 5.958, 27.841], [-9.536, -1.122, 29.24], [-9.535, 1.708, 29.262], [-12.086, 0.296, 29.26], [-1.885, 3.126, 29.238], [-4.434, 1.708, 29.254], [-6.989, 0.291, 29.244], [-9.536, 4.538, 29.242], [-12.087, 3.12, 29.26], [-1.884, 5.956, 29.272], [-4.436, 4.54, 29.25], [-6.989, 3.125, 29.244], [-12.086, -2.54, 29.26], [-1.884, 0.29, 29.239], [-4.434, -1.123, 29.25], [-6.993, 5.956, 29.244]]}}, {"contact_face": "(0001)", "contact_strains_percent": [3.2, -0.7], "area_angstrom2": 90.2, "formula": "As25B132In45P27Ru97", "electron_barrier_eV": -0.06, "hole_barrier_eV": 0.81, "interface_energy_J_per_m2": 1.25, "rough_electron_barriers_at_the_semiconductors_upper_and_lower_faces_from_the_field_in_its_middle_eV": [-0.14, 0.02], "k_mesh": [4, 2, 1], "largest_force_eV_per_angstrom": 0.062, "relaxation_settled": true, "thickest_mixed_layer_angstrom": 1.0, "contact_atoms": 229, "contact_atoms_over_3.6_angstrom_from_the_semiconductors": 193, "structure_from_the_learned_potential": {"lattice_angstrom": [[4.247, 4.248, 0.0], [-12.742, 8.496, 0.0], [5.492, -0.42, 53.372]], "species": ["B", "B", "B", "B", "B", "B", "B", "B", "B", "B", "B", "B", "B", "B", "B", "B", "B", "B", "B", "B", "B", "B", "B", "B", "Ru", "Ru", "Ru", "Ru", "Ru", "Ru", "Ru", "Ru", "Ru", "Ru", "Ru", "Ru", "P", "P", "P", "P", "P", "P", "In", "In", "In", "In", "In", "As", "As", "As", "As", "As", "In", "In", "In", "In", "In", "P", "P", "P", "P", "P", "In", "In", "In", "In", "In", "As", "As", "As", "As", "As", "In", "In", "In", "In", "In", "P", "P", "P", "P", "P", "In", "In", "In", "In", "In", "As", "As", "As", "As", "As", "In", "In", "In", "In", "In", "P", "P", "P", "P", "P", "In", "In", "In", "In", "In", "As", "As", "As", "As", "As", "In", "In", "In", "In", "In", "P", "P", "P", "P", "P", "In", "In", "In", "In", "Ru", "In", "As", "As", "As", "As", "As", "P", "Ru", "Ru", "Ru", "Ru", "Ru", "Ru", "Ru", "Ru", "Ru", "Ru", "Ru", "Ru", "B", "B", "B", "B", "B", "B", "B", "B", "B", "B", "B", "B", "B", "B", "B", "B", "B", "B", "B", "B", "B", "B", "B", "B", "Ru", "Ru", "Ru", "Ru", "Ru", "Ru", "Ru", "Ru", "Ru", "Ru", "Ru", "Ru", "B", "B", "B", "B", "B", "B", "B", "B", "B", "B", "B", "B", "Ru", "Ru", "Ru", "Ru", "Ru", "Ru", "Ru", "Ru", "Ru", "Ru", "Ru", "Ru", "B", "B", "B", "B", "B", "B", "B", "B", "B", "B", "B", "B", "B", "B", "B", "B", "B", "B", "B", "B", "B", "B", "B", "B", "Ru", "Ru", "Ru", "Ru", "Ru", "Ru", "Ru", "Ru", "Ru", "Ru", "Ru", "Ru", "B", "B", "B", "B", "B", "B", "B", "B", "B", "B", "B", "B", "Ru", "Ru", "Ru", "Ru", "Ru", "Ru", "Ru", "Ru", "Ru", "Ru", "Ru", "Ru", "B", "B", "B", "B", "B", "B", "B", "B", "B", "B", "B", "B", "B", "B", "B", "B", "B", "B", "B", "B", "B", "B", "B", "B", "Ru", "Ru", "Ru", "Ru", "Ru", "Ru", "Ru", "Ru", "Ru", "Ru", "Ru", "Ru", "B", "B", "B", "B", "B", "B", "B", "B", "B", "B", "B", "B", "Ru", "Ru", "Ru", "Ru", "Ru", "Ru", "Ru", "Ru", "Ru", "Ru", "Ru", "Ru"], "cartesian_positions_angstrom": [[-5.007, 6.763, -17.456], [-5.7, 9.564, -17.461], [-2.85, 8.873, -17.451], [0.679, 5.332, -17.437], [1.39, 2.512, -17.442], [-1.469, 3.232, -17.432], [-10.633, 8.179, -17.442], [-8.539, 10.289, -17.433], [-7.805, 7.484, -17.444], [3.504, 4.634, -17.422], [-4.279, 3.943, -17.415], [-2.164, 6.048, -17.404], [-8.3, 5.831, -16.687], [-6.875, 10.783, -16.674], [-11.808, 9.334, -16.659], [0.176, 3.718, -16.643], [-0.524, 6.543, -16.633], [-3.359, 7.263, -16.644], [-1.963, 1.587, -16.629], [-5.493, 5.132, -16.625], [-9.02, 8.641, -16.627], [3.007, 3.012, -16.613], [-6.17, 7.939, -16.619], [-2.628, 4.409, -16.58], [-4.94, 6.716, -15.348], [-2.928, 8.922, -15.338], [0.638, 5.364, -15.325], [-1.397, 3.144, -15.324], [-7.839, 7.421, -15.329], [-10.666, 8.091, -15.32], [-4.298, 3.91, -15.305], [1.26, 2.45, -15.303], [-0.685, 0.51, -15.295], [-5.668, 9.617, -15.308], [-8.474, 10.269, -15.28], [-2.184, 6.082, -15.234], [2.976, 2.996, -13.788], [-8.284, 5.849, -13.572], [-0.466, 6.441, -13.543], [-6.846, 10.744, -13.551], [-0.207, 2.194, -13.452], [-3.816, 6.224, -13.384], [-8.487, 8.519, -12.694], [-0.052, 4.344, -12.042], [-4.275, 4.192, -11.944], [-0.065, 0.161, -11.864], [-4.2, 8.228, -11.812], [-10.46, 8.521, -10.683], [-6.538, 8.472, -10.645], [-2.127, 4.219, -10.438], [2.028, 4.279, -10.412], [-6.333, 4.273, -10.344], [-6.359, 10.614, -9.052], [-2.122, 6.348, -8.906], [-6.386, 6.472, -8.931], [2.134, 2.068, -8.971], [-2.125, 2.134, -8.884], [-8.495, 6.372, -7.501], [0.0, 6.372, -7.501], [-4.247, 6.372, -7.501], [-8.495, 10.62, -7.501], [0.0, 2.124, -7.501], [-8.495, 8.496, -6.048], [-4.247, 4.248, -6.048], [-4.247, 8.496, -6.048], [0.0, 0.0, -6.048], [0.0, 4.248, -6.048], [-10.618, 8.496, -4.501], [-6.371, 4.248, -4.501], [-6.371, 8.496, -4.501], [2.124, 4.248, -4.501], [-2.124, 4.248, -4.501], [-6.371, 10.62, -2.952], [-2.124, 6.372, -2.952], [-6.371, 6.372, -2.952], [2.124, 2.124, -2.952], [-2.124, 2.124, -2.952], [-8.495, 6.372, -1.5], [0.0, 6.372, -1.5], [-4.247, 6.372, -1.5], [-8.495, 10.62, -1.5], [0.0, 2.124, -1.5], [-8.495, 8.496, -0.047], [-4.247, 4.248, -0.047], [-4.247, 8.496, -0.047], [0.0, 0.0, -0.047], [0.0, 4.248, -0.047], [-10.618, 8.496, 1.5], [-6.371, 4.248, 1.5], [-6.371, 8.496, 1.5], [2.124, 4.248, 1.5], [-2.124, 4.248, 1.5], [-6.371, 10.62, 3.048], [-2.124, 6.372, 3.048], [-6.371, 6.372, 3.048], [2.124, 2.124, 3.048], [-2.124, 2.124, 3.048], [-8.495, 6.372, 4.501], [0.0, 6.372, 4.501], [-4.247, 6.372, 4.501], [-8.495, 10.62, 4.501], [0.0, 2.124, 4.501], [-8.495, 8.496, 5.954], [-4.247, 4.248, 5.954], [-4.247, 8.496, 5.954], [0.0, 0.0, 5.954], [0.0, 4.248, 5.954], [-10.618, 8.496, 7.501], [-6.371, 4.248, 7.501], [-6.371, 8.496, 7.501], [2.124, 4.248, 7.501], [-2.124, 4.248, 7.501], [-6.383, 10.629, 9.018], [-2.04, 6.366, 9.066], [-6.386, 6.379, 8.966], [2.038, 2.115, 9.062], [-2.123, 2.116, 9.118], [-4.269, 6.469, 10.375], [-8.527, 10.543, 10.422], [-8.467, 6.386, 10.418], [-0.023, 2.076, 10.627], [0.027, 6.362, 10.67], [-4.409, 4.387, 11.804], [-4.262, 8.534, 11.862], [-8.424, 8.464, 11.912], [-8.541, 12.452, 12.101], [0.052, 2.325, 12.877], [0.088, 4.987, 12.965], [-10.494, 7.758, 13.444], [-6.456, 4.43, 13.472], [2.353, 2.351, 13.509], [-6.3, 8.857, 13.542], [-2.681, 5.475, 13.617], [-2.01, 2.52, 13.744], [-5.902, 10.575, 15.479], [-2.317, 7.088, 15.484], [-1.624, 4.207, 15.485], [1.194, 3.43, 15.492], [0.581, 6.338, 15.492], [-4.443, 4.944, 15.496], [-10.778, 9.176, 15.5], [-0.902, 1.389, 15.514], [-8.743, 11.276, 15.517], [-7.955, 8.445, 15.524], [-7.221, 5.597, 15.53], [-5.19, 7.787, 15.531], [-8.474, 6.798, 16.788], [2.829, 3.991, 16.79], [-4.912, 3.279, 16.796], [0.038, 4.702, 16.801], [-5.642, 6.136, 16.815], [-7.081, 11.77, 16.812], [-9.178, 9.64, 16.817], [-3.533, 8.248, 16.82], [-2.812, 5.418, 16.82], [0.73, 1.859, 16.827], [-6.36, 8.936, 16.839], [-2.082, 2.56, 16.843], [1.211, 3.508, 17.605], [0.504, 6.333, 17.606], [-8.702, 11.292, 17.606], [-4.45, 4.925, 17.608], [-8.001, 8.443, 17.614], [-5.863, 10.584, 17.613], [-0.906, 1.357, 17.621], [-2.316, 7.053, 17.617], [-7.285, 5.642, 17.623], [-5.142, 7.747, 17.625], [-1.601, 4.219, 17.624], [-10.822, 9.164, 17.628], [-2.094, 2.563, 19.007], [0.734, 1.856, 19.014], [0.03, 4.693, 19.008], [2.855, 3.974, 19.004], [-7.056, 11.765, 19.004], [-8.473, 6.811, 19.01], [-5.634, 6.105, 19.011], [-9.177, 9.641, 19.007], [-6.347, 8.932, 19.009], [-3.508, 8.231, 19.012], [-0.676, 7.522, 19.0], [-2.802, 5.398, 19.002], [-0.914, 1.381, 20.409], [-10.825, 9.17, 20.408], [1.209, 3.507, 20.408], [-8.704, 11.294, 20.406], [-5.872, 10.586, 20.408], [-7.285, 5.633, 20.41], [-4.453, 4.924, 20.406], [-7.995, 8.461, 20.409], [-5.16, 7.756, 20.41], [-2.326, 7.05, 20.406], [0.502, 6.342, 20.407], [-1.62, 4.217, 20.407], [-2.099, 2.565, 21.818], [0.732, 1.856, 21.821], [0.025, 4.689, 21.818], [2.855, 3.98, 21.818], [-7.056, 11.768, 21.818], [-8.472, 6.812, 21.82], [-5.639, 6.105, 21.821], [-9.179, 9.644, 21.82], [-6.348, 8.936, 21.821], [-3.515, 8.229, 21.821], [-0.683, 7.521, 21.816], [-2.806, 5.397, 21.816], [-0.913, 1.378, 23.205], [-10.824, 9.165, 23.206], [1.21, 3.502, 23.205], [-8.7, 11.289, 23.205], [-5.869, 10.581, 23.206], [-7.284, 5.626, 23.206], [-4.452, 4.918, 23.204], [-7.992, 8.458, 23.206], [-5.16, 7.75, 23.206], [-2.328, 7.042, 23.204], [0.503, 6.334, 23.204], [-1.62, 4.21, 23.203], [-2.105, 2.57, 23.983], [0.726, 1.862, 23.985], [0.018, 4.694, 23.983], [2.849, 3.986, 23.984], [-7.062, 11.774, 23.984], [-8.478, 6.818, 23.985], [-5.645, 6.11, 23.984], [-9.185, 9.65, 23.985], [-6.354, 8.942, 23.985], [-3.521, 8.234, 23.984], [-0.689, 7.526, 23.982], [-2.813, 5.402, 23.982], [-0.919, 1.382, 25.373], [-10.83, 9.17, 25.374], [1.205, 3.506, 25.373], [-8.706, 11.294, 25.374], [-5.875, 10.587, 25.374], [-7.29, 5.631, 25.373], [-4.458, 4.922, 25.371], [-7.998, 8.463, 25.374], [-5.166, 7.755, 25.373], [-2.334, 7.046, 25.371], [0.497, 6.338, 25.371], [-1.626, 4.214, 25.371], [-2.098, 2.567, 26.775], [0.733, 1.859, 26.777], [0.026, 4.691, 26.775], [2.857, 3.983, 26.777], [-7.054, 11.772, 26.777], [-8.47, 6.816, 26.776], [-5.638, 6.108, 26.774], [-9.178, 9.648, 26.777], [-6.346, 8.94, 26.776], [-3.514, 8.232, 26.774], [-0.682, 7.523, 26.774], [-2.806, 5.399, 26.774], [-0.915, 1.384, 28.182], [-10.826, 9.173, 28.182], [1.209, 3.508, 28.182], [-8.703, 11.296, 28.182], [-5.871, 10.589, 28.181], [-7.287, 5.633, 28.18], [-4.455, 4.925, 28.177], [-7.995, 8.465, 28.182], [-5.164, 7.757, 28.179], [-2.331, 7.049, 28.177], [0.501, 6.34, 28.178], [-1.623, 4.216, 28.178], [-2.101, 2.573, 29.567], [0.73, 1.866, 29.572], [0.023, 4.697, 29.567], [2.854, 3.99, 29.572], [-11.305, 7.53, 29.57], [-8.473, 6.823, 29.57], [-5.641, 6.114, 29.566], [-9.181, 9.654, 29.571], [-6.35, 8.946, 29.568], [-3.518, 8.238, 29.566], [-4.933, 3.282, 29.564], [-2.809, 5.406, 29.564], [-0.907, 1.381, 30.35], [-10.819, 9.17, 30.351], [1.217, 3.505, 30.349], [-8.695, 11.294, 30.35], [-5.864, 10.587, 30.349], [-7.28, 5.631, 30.346], [-4.447, 4.922, 30.343], [-7.988, 8.462, 30.349], [-5.156, 7.754, 30.345], [-2.324, 7.046, 30.343], [0.509, 6.337, 30.344], [-1.615, 4.213, 30.345], [-2.095, 2.566, 31.733], [0.736, 1.86, 31.741], [0.029, 4.69, 31.732], [2.859, 3.984, 31.741], [-7.053, 11.772, 31.736], [-8.468, 6.817, 31.738], [-5.636, 6.108, 31.731], [-9.176, 9.648, 31.737], [-6.344, 8.941, 31.733], [-3.512, 8.232, 31.732], [-0.68, 7.523, 31.727], [-2.803, 5.399, 31.728], [-0.912, 1.386, 33.151], [-10.826, 9.177, 33.15], [1.213, 3.511, 33.15], [-8.705, 11.301, 33.15], [-5.87, 10.591, 33.146], [-7.286, 5.637, 33.141], [-4.452, 4.927, 33.134], [-7.992, 8.47, 33.146], [-5.161, 7.76, 33.138], [-2.329, 7.052, 33.134], [0.504, 6.341, 33.137], [-1.619, 4.216, 33.138], [-2.098, 2.565, 34.544], [0.732, 1.864, 34.562], [0.026, 4.69, 34.541], [2.852, 3.99, 34.56], [-7.059, 11.772, 34.546], [-8.467, 6.819, 34.548], [-5.64, 6.107, 34.542], [-9.179, 9.649, 34.551], [-6.343, 8.937, 34.541], [-3.513, 8.235, 34.539], [-0.686, 7.524, 34.526], [-2.804, 5.4, 34.536]]}, "structure_relaxed_in_r2scan": {"lattice_angstrom": [[4.247, 4.248, 0.0], [-12.742, 8.496, 0.0], [5.447, -0.492, 53.21]], "species": ["B", "B", "B", "B", "B", "B", "B", "B", "B", "B", "B", "B", "B", "B", "B", "B", "B", "B", "B", "B", "B", "B", "B", "B", "Ru", "Ru", "Ru", "Ru", "Ru", "Ru", "Ru", "Ru", "Ru", "Ru", "Ru", "Ru", "P", "P", "P", "P", "P", "P", "In", "In", "In", "In", "In", "As", "As", "As", "As", "As", "In", "In", "In", "In", "In", "P", "P", "P", "P", "P", "In", "In", "In", "In", "In", "As", "As", "As", "As", "As", "In", "In", "In", "In", "In", "P", "P", "P", "P", "P", "In", "In", "In", "In", "In", "As", "As", "As", "As", "As", "In", "In", "In", "In", "In", "P", "P", "P", "P", "P", "In", "In", "In", "In", "In", "As", "As", "As", "As", "As", "In", "In", "In", "In", "In", "P", "P", "P", "P", "P", "In", "In", "In", "In", "Ru", "In", "As", "As", "As", "As", "As", "P", "Ru", "Ru", "Ru", "Ru", "Ru", "Ru", "Ru", "Ru", "Ru", "Ru", "Ru", "Ru", "B", "B", "B", "B", "B", "B", "B", "B", "B", "B", "B", "B", "B", "B", "B", "B", "B", "B", "B", "B", "B", "B", "B", "B", "Ru", "Ru", "Ru", "Ru", "Ru", "Ru", "Ru", "Ru", "Ru", "Ru", "Ru", "Ru", "B", "B", "B", "B", "B", "B", "B", "B", "B", "B", "B", "B", "Ru", "Ru", "Ru", "Ru", "Ru", "Ru", "Ru", "Ru", "Ru", "Ru", "Ru", "Ru", "B", "B", "B", "B", "B", "B", "B", "B", "B", "B", "B", "B", "B", "B", "B", "B", "B", "B", "B", "B", "B", "B", "B", "B", "Ru", "Ru", "Ru", "Ru", "Ru", "Ru", "Ru", "Ru", "Ru", "Ru", "Ru", "Ru", "B", "B", "B", "B", "B", "B", "B", "B", "B", "B", "B", "B", "Ru", "Ru", "Ru", "Ru", "Ru", "Ru", "Ru", "Ru", "Ru", "Ru", "Ru", "Ru", "B", "B", "B", "B", "B", "B", "B", "B", "B", "B", "B", "B", "B", "B", "B", "B", "B", "B", "B", "B", "B", "B", "B", "B", "Ru", "Ru", "Ru", "Ru", "Ru", "Ru", "Ru", "Ru", "Ru", "Ru", "Ru", "Ru", "B", "B", "B", "B", "B", "B", "B", "B", "B", "B", "B", "B", "Ru", "Ru", "Ru", "Ru", "Ru", "Ru", "Ru", "Ru", "Ru", "Ru", "Ru", "Ru"], "cartesian_positions_angstrom": [[-4.969, 6.792, -17.402], [-5.677, 9.578, -17.386], [-2.822, 8.889, -17.391], [0.687, 5.35, -17.293], [1.426, 2.515, -17.341], [-1.428, 3.227, -17.325], [-10.592, 8.187, -17.355], [-8.503, 10.298, -17.346], [-7.775, 7.506, -17.37], [3.539, 4.622, -17.33], [-4.243, 3.952, -17.289], [-2.117, 6.08, -17.307], [-8.289, 5.867, -16.62], [-6.852, 10.799, -16.579], [-11.77, 9.33, -16.56], [0.197, 3.712, -16.52], [-0.495, 6.594, -16.467], [-3.334, 7.312, -16.572], [-1.94, 1.583, -16.519], [-5.483, 5.171, -16.574], [-8.98, 8.664, -16.549], [3.042, 3.01, -16.536], [-6.148, 7.967, -16.571], [-2.563, 4.424, -16.491], [-4.934, 6.75, -15.29], [-2.908, 8.989, -15.286], [0.706, 5.317, -15.158], [-1.358, 3.116, -15.212], [-7.784, 7.423, -15.241], [-10.592, 8.1, -15.234], [-4.211, 4.129, -15.147], [1.31, 2.449, -15.189], [-0.657, 0.501, -15.192], [-5.632, 9.615, -15.225], [-8.44, 10.29, -15.178], [-2.245, 6.103, -15.142], [3.022, 3.013, -13.697], [-8.207, 5.839, -13.495], [-0.488, 6.632, -13.688], [-6.774, 10.764, -13.502], [-0.207, 2.041, -13.397], [-3.836, 6.138, -13.343], [-8.633, 8.554, -12.777], [0.07, 4.381, -12.308], [-4.27, 4.126, -11.839], [-0.052, 0.073, -11.705], [-4.295, 8.228, -11.797], [-10.426, 8.514, -10.626], [-6.635, 8.468, -10.671], [-1.999, 4.219, -10.55], [1.952, 4.286, -10.401], [-6.386, 4.241, -10.34], [-6.354, 10.582, -9.05], [-2.119, 6.301, -8.931], [-6.393, 6.468, -8.951], [2.128, 2.075, -8.962], [-2.118, 2.167, -8.915], [-8.495, 6.372, -7.501], [0.0, 6.372, -7.501], [-4.247, 6.372, -7.501], [-8.495, 10.62, -7.501], [0.0, 2.124, -7.501], [-8.495, 8.496, -6.048], [-4.247, 4.248, -6.048], [-4.247, 8.496, -6.048], [0.0, 0.0, -6.048], [0.0, 4.248, -6.048], [-10.618, 8.496, -4.501], [-6.371, 4.248, -4.501], [-6.371, 8.496, -4.501], [2.124, 4.248, -4.501], [-2.124, 4.248, -4.501], [-6.371, 10.62, -2.952], [-2.124, 6.372, -2.952], [-6.371, 6.372, -2.952], [2.124, 2.124, -2.952], [-2.124, 2.124, -2.952], [-8.495, 6.372, -1.5], [0.0, 6.372, -1.5], [-4.247, 6.372, -1.5], [-8.495, 10.62, -1.5], [0.0, 2.124, -1.5], [-8.495, 8.496, -0.047], [-4.247, 4.248, -0.047], [-4.247, 8.496, -0.047], [0.0, 0.0, -0.047], [0.0, 4.248, -0.047], [-10.618, 8.496, 1.5], [-6.371, 4.248, 1.5], [-6.371, 8.496, 1.5], [2.124, 4.248, 1.5], [-2.124, 4.248, 1.5], [-6.371, 10.62, 3.048], [-2.124, 6.372, 3.048], [-6.371, 6.372, 3.048], [2.124, 2.124, 3.048], [-2.124, 2.124, 3.048], [-8.495, 6.372, 4.501], [0.0, 6.372, 4.501], [-4.247, 6.372, 4.501], [-8.495, 10.62, 4.501], [0.0, 2.124, 4.501], [-8.495, 8.496, 5.954], [-4.247, 4.248, 5.954], [-4.247, 8.496, 5.954], [0.0, 0.0, 5.954], [0.0, 4.248, 5.954], [-10.618, 8.496, 7.501], [-6.371, 4.248, 7.501], [-6.371, 8.496, 7.501], [2.124, 4.248, 7.501], [-2.124, 4.248, 7.501], [-6.392, 10.643, 9.058], [-2.037, 6.368, 9.079], [-6.346, 6.379, 8.968], [2.09, 2.122, 9.103], [-2.138, 2.113, 9.102], [-4.249, 6.532, 10.402], [-8.5, 10.723, 10.544], [-8.426, 6.438, 10.413], [-0.043, 2.2, 10.572], [0.027, 6.352, 10.674], [-4.316, 4.391, 11.732], [-4.234, 8.626, 11.902], [-8.32, 8.55, 11.846], [-8.486, 12.363, 12.624], [-0.085, 2.309, 12.757], [0.028, 4.973, 12.993], [-10.232, 7.733, 13.496], [-6.32, 4.4, 13.516], [2.194, 2.197, 13.551], [-6.27, 8.773, 13.589], [-2.81, 5.417, 13.727], [-2.041, 2.447, 13.797], [-5.874, 10.523, 15.449], [-2.297, 7.078, 15.456], [-1.663, 4.108, 15.456], [1.197, 3.343, 15.498], [0.544, 6.231, 15.442], [-4.572, 4.836, 15.448], [-10.773, 9.113, 15.504], [-0.887, 1.284, 15.486], [-8.793, 11.226, 15.478], [-8.007, 8.327, 15.502], [-7.247, 5.526, 15.534], [-5.235, 7.709, 15.545], [-8.496, 6.727, 16.813], [2.805, 3.922, 16.803], [-4.92, 3.187, 16.786], [-0.01, 4.611, 16.789], [-5.675, 6.07, 16.827], [-7.108, 11.695, 16.791], [-9.188, 9.574, 16.804], [-3.572, 8.171, 16.813], [-2.856, 5.359, 16.782], [0.712, 1.786, 16.834], [-6.398, 8.88, 16.823], [-2.114, 2.479, 16.805], [1.181, 3.438, 17.613], [0.486, 6.237, 17.584], [-8.717, 11.22, 17.592], [-4.459, 4.846, 17.58], [-8.02, 8.368, 17.604], [-5.891, 10.507, 17.605], [-0.92, 1.284, 17.612], [-2.342, 6.966, 17.597], [-7.311, 5.55, 17.633], [-5.168, 7.674, 17.634], [-1.636, 4.143, 17.596], [-10.84, 9.084, 17.636], [-2.125, 2.502, 18.973], [0.703, 1.794, 18.999], [-0.007, 4.629, 18.99], [2.828, 3.914, 18.991], [-7.085, 11.701, 18.985], [-8.506, 6.748, 18.999], [-5.657, 6.035, 18.995], [-9.201, 9.584, 18.985], [-6.377, 8.875, 18.993], [-3.532, 8.161, 18.996], [-0.699, 7.455, 18.972], [-2.831, 5.332, 18.979], [-0.929, 1.301, 20.385], [-10.835, 9.09, 20.391], [1.195, 3.431, 20.392], [-8.715, 11.216, 20.391], [-5.884, 10.505, 20.398], [-7.297, 5.552, 20.395], [-4.458, 4.839, 20.388], [-8.006, 8.38, 20.392], [-5.173, 7.674, 20.389], [-2.332, 6.961, 20.386], [0.491, 6.257, 20.379], [-1.634, 4.135, 20.384], [-2.124, 2.507, 21.78], [0.706, 1.801, 21.789], [0.0, 4.632, 21.786], [2.832, 3.925, 21.787], [-7.081, 11.713, 21.787], [-8.497, 6.756, 21.791], [-5.661, 6.048, 21.786], [-9.202, 9.589, 21.786], [-6.372, 8.88, 21.789], [-3.54, 8.169, 21.787], [-0.704, 7.462, 21.778], [-2.828, 5.338, 21.782], [-0.929, 1.313, 23.163], [-10.841, 9.103, 23.164], [1.194, 3.438, 23.164], [-8.717, 11.226, 23.165], [-5.886, 10.518, 23.166], [-7.3, 5.561, 23.163], [-4.467, 4.854, 23.161], [-8.009, 8.394, 23.165], [-5.177, 7.686, 23.164], [-2.344, 6.978, 23.161], [0.488, 6.268, 23.16], [-1.636, 4.144, 23.162], [-2.125, 2.513, 23.952], [0.705, 1.807, 23.959], [-0.002, 4.638, 23.956], [2.829, 3.93, 23.957], [-7.083, 11.719, 23.957], [-8.499, 6.763, 23.959], [-5.666, 6.054, 23.954], [-9.206, 9.594, 23.956], [-6.376, 8.886, 23.958], [-3.543, 8.178, 23.956], [-0.709, 7.469, 23.95], [-2.833, 5.346, 23.953], [-0.932, 1.318, 25.339], [-10.844, 9.109, 25.341], [1.193, 3.444, 25.34], [-8.72, 11.232, 25.341], [-5.89, 10.525, 25.34], [-7.304, 5.569, 25.338], [-4.472, 4.859, 25.334], [-8.014, 8.402, 25.34], [-5.182, 7.693, 25.337], [-2.347, 6.984, 25.334], [0.486, 6.275, 25.334], [-1.639, 4.15, 25.335], [-2.128, 2.521, 26.734], [0.701, 1.816, 26.74], [-0.006, 4.646, 26.733], [2.826, 3.938, 26.742], [-7.088, 11.729, 26.743], [-8.504, 6.773, 26.738], [-5.671, 6.064, 26.732], [-9.212, 9.605, 26.742], [-6.381, 8.897, 26.737], [-3.548, 8.188, 26.731], [-0.713, 7.478, 26.728], [-2.838, 5.355, 26.728], [-0.93, 1.322, 28.138], [-10.843, 9.112, 28.142], [1.194, 3.447, 28.138], [-8.719, 11.235, 28.141], [-5.89, 10.529, 28.137], [-7.304, 5.573, 28.131], [-4.472, 4.864, 28.127], [-8.013, 8.405, 28.137], [-5.181, 7.697, 28.131], [-2.348, 6.988, 28.126], [0.486, 6.278, 28.129], [-1.638, 4.155, 28.13], [-2.122, 2.52, 29.512], [0.708, 1.812, 29.526], [0.001, 4.644, 29.512], [2.832, 3.935, 29.527], [-11.329, 7.477, 29.526], [-8.498, 6.77, 29.515], [-5.666, 6.062, 29.509], [-9.205, 9.6, 29.527], [-6.374, 8.894, 29.517], [-3.542, 8.186, 29.506], [-4.956, 3.228, 29.502], [-2.832, 5.353, 29.505], [-0.924, 1.32, 30.314], [-10.838, 9.108, 30.318], [1.2, 3.445, 30.313], [-8.713, 11.232, 30.319], [-5.885, 10.527, 30.312], [-7.301, 5.572, 30.303], [-4.467, 4.863, 30.299], [-8.008, 8.403, 30.312], [-5.177, 7.696, 30.303], [-2.344, 6.987, 30.298], [0.492, 6.277, 30.302], [-1.633, 4.154, 30.302], [-2.115, 2.519, 31.68], [0.715, 1.809, 31.702], [0.005, 4.639, 31.68], [2.839, 3.932, 31.702], [-7.078, 11.724, 31.701], [-8.495, 6.768, 31.686], [-5.662, 6.062, 31.677], [-9.202, 9.597, 31.702], [-6.369, 8.891, 31.688], [-3.54, 8.186, 31.674], [-0.706, 7.476, 31.665], [-2.829, 5.351, 31.671], [-0.908, 1.312, 33.091], [-10.838, 9.106, 33.106], [1.213, 3.434, 33.095], [-8.712, 11.226, 33.109], [-5.879, 10.522, 33.09], [-7.297, 5.568, 33.072], [-4.465, 4.86, 33.06], [-8.005, 8.395, 33.088], [-5.17, 7.693, 33.08], [-2.342, 6.986, 33.059], [0.497, 6.272, 33.063], [-1.624, 4.15, 33.075], [-2.108, 2.514, 34.467], [0.716, 1.817, 34.522], [0.016, 4.64, 34.468], [2.838, 3.943, 34.515], [-7.076, 11.723, 34.508], [-8.49, 6.763, 34.482], [-5.667, 6.062, 34.473], [-9.21, 9.589, 34.512], [-6.367, 8.888, 34.483], [-3.537, 8.192, 34.462], [-0.709, 7.481, 34.438], [-2.833, 5.357, 34.457]]}}], "notes_on_the_results": {"notes": ["in cell 2 the two interfaces together are rich in the semiconductor's anions, as the search could choose among a face's endings and add atoms; a real contact with fewer to draw on could have another barrier", "at electron barriers under 0.10 eV the Fermi level is inside r²SCAN's own conduction band, whose electrons may hold the barrier up", "the search could add or remove atoms at the chemical potentials given, as if from a reservoir, and the interface energy includes what that gained; had the two crystals been their only source, with pure elements left over or the alloy's proportions shifted, the same cells would give 1.71 J/m², or less if those elements reacted in turn", "along (001) this ordered alloy is a stack of pure planes, and the search tried only three of each face's four endings, so which parent compound's layer meets the contact, and a surplus of up to a plane, may come from that limit or from only a slight preference"]}, "run_times": ["structure search with the learned potential PET-MAD, 3 runs (326 to 402 atoms): 1,721 to 2,000 s each on 16 vCPUs (AMD EPYC).", "r²SCAN relaxation in our DFT code, 2 runs (326 to 328 atoms): 744 to 840 s each on 60 vCPUs (AMD EPYC, Intel Xeon).", "r²SCAN single point in our DFT code (328 atoms): 784 s on 60 vCPUs (AMD EPYC).", "r²SCAN single point in our DFT code (326 atoms): 286 s on 60 vCPUs (AMD EPYC)."]}